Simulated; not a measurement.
{"formula": "Ag8Se2S", "space_group": "Cm", "property": "electric field gradients and quadrupole couplings", "method": {"name": "r²SCAN", "program": "dft", "known_error": "In our tests on 74 crystals, 83 quadrupole couplings of various elements lay typically 10% from the measured ones, and within 25% four times in five, though small ones can be far off."}, "notes": ["The gradients are for atoms at rest. Vzz is the tensor's principal value of largest size. A coupling is the size of eQVzz/h, for the isotope's tabulated quadrupole moment Q (Stone, IAEA, INDC(NDS)-0833, 2021). A site's number counts its element's sites in the structure's order.", "The remaining notes are on the crystal's structure and ground state.", "r²SCAN puts Cu's and Ag's filled d levels too high, so such a compound's gap is typically 0.6 to 1.1 eV too narrow, and can close."], "caution": "Some of these results are doubtful; see the notes after them.", "values": {"sites": {"Ag1": {"Vzz_1e21_V_per_m2": -3.89, "asymmetry": 0.19}, "Ag2": {"Vzz_1e21_V_per_m2": -8.45, "asymmetry": 0.39}, "Ag3": {"Vzz_1e21_V_per_m2": -12.8, "asymmetry": 0.18}, "Ag4": {"Vzz_1e21_V_per_m2": 4.21, "asymmetry": 0.93}, "Ag5": {"Vzz_1e21_V_per_m2": 8.66, "asymmetry": 0.65}, "Se": {"Vzz_1e21_V_per_m2": 8.44, "asymmetry": 0.74}, "S": {"Vzz_1e21_V_per_m2": 7.38, "asymmetry": 0.65, "Vzz_axis": "along b", "isotope": "33S", "quadrupole_coupling_size_MHz": 12.4, "highest_NQR_line_MHz": 6.61}}}, "structure": {"cell": {"a": 6.673, "b": 13.489, "c": 5.463, "beta": 118.77}, "sites": [["Ag", "2a", 0, 0, 0], ["Ag", "2a", 0.1981, 0, 0.5799], ["Ag", "4b", 0.0094, 0.328, 0.8494], ["Ag", "4b", 0.0265, 0.1879, 0.2703], ["Ag", "4b", 0.4213, 0.1029, 0.3026], ["Se", "4b", 0.3682, 0.3421, 0.6406], ["S", "2a", 0.5981, 0, 0.0327]], "relaxed_in": "r²SCAN", "starting_structure": "a calculated one from the Alexandria database"}, "ground_state": {"method": "r²SCAN", "program": "dft", "energy_above_hull_meV_per_atom": 83, "magnetic_order": "none"}, "notes_on_the_results": {"notes": ["By Löwdin's projections, S's p orbital along the axis of Vzz holds 1.53 electrons, and the two across it 1.71 each on average. These counts move charge from anions to cations, so they compare only between sites with like neighbours, and to about 0.03 electron. In our tests an imbalance of under 0.2 electron followed the gradient poorly.", "Where the asymmetry is near 1, Vzz's sign and axis say little."]}, "run_times": {"this_property": ["r²SCAN single point with electric field gradients (11 atoms, 189 k-points): 82 s on 4 vCPUs (Intel Xeon).", "r²SCAN single point (11 atoms, 189 k-points): 1.9 min on 4 vCPUs (Intel Xeon).", "Together these used 13 vCPU-minutes."]}}